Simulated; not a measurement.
{"formula": "CaScZn10", "space_group": "Pmmm", "property": "relaxed structure and formation energy", "method": {"name": "r²SCAN", "program": "dft", "known_error": "On alloys and other crystals with few anions or none in our tests, it missed measured formation enthalpies by 0.05 eV per atom and volumes by 1.5% on average. Its competing phases and elements may have used any of our builds. Put on one zero, their energies agreed within 0.13 meV per atom in nine of ten, but about one magnetic run in fifty ended in another state."}, "notes": ["A learned potential took the relaxation's first steps, and DFT finished it. No distortion of lower symmetry was looked for, except any that an order of spins or orbitals brings, so the crystal may be unstable against one.", "The hull is built from a list of measured and predicted phases of these elements, in the same method. Most of those were relaxed by a learned potential and then loosely by DFT, which in a few left the potential's cell as it was.", "In our tests the cohesive energies of 22 transition metals missed by 0.4 eV per atom on average, and a compound carries its elements' errors in proportion.", "The states at the Fermi level are averaged over about 0.1 eV.", "A label such as Zn1 counts that element's sites, in the structure's order.", "The formation energy is relative to fcc Ca, hcp Sc (ferromagnetic in r²SCAN, unlike the real metal; the moments lower that metal by about 40 meV per Sc atom) and hcp Zn.", "Our list of phases has no other structure of this formula, so none was compared."], "values": {"formation_energy_eV_per_atom": -0.261, "energy_above_hull_meV_per_atom": 14, "cohesive_energy_eV_per_atom": 2.0, "band_gap_eV": 0.0, "states_at_fermi_level_per_eV_per_atom": 0.32, "unenhanced_sommerfeld_coefficient_mJ_per_K2_per_mol_of_atoms": 0.76, "density_g_per_cm3": 6.28, "volume_Å3_per_atom": 16.29, "magnetic_order": "none", "dimensions_of_bonding": 3, "is_polar": false, "nearest_neighbours_Å": {"Zn–Zn": 2.53, "Sc–Zn": 2.95, "Ca–Zn": 3.05}, "neighbours": {"Ca": "18 Zn at 3.05 to 3.39 Å", "Sc": "18 Zn at 2.95 to 3.33 Å", "Zn1": "8 Zn (4 at 2.53 and 4 at 2.56 Å) and 4 Sc at 3.33 Å [icosahedron]", "Zn2": "8 Zn (4 at 2.60 and 4 at 2.66 Å) and 4 Ca at 3.33 Å [icosahedron]", "Zn3": "9 Zn (6 at 2.53 to 2.57 and 3 at 2.91 to 3.01 Å), 2 Sc at 2.99 Å and 1 Ca at 3.07 Å", "Zn4": "9 Zn (6 at 2.55 to 2.60 and 3 at 3.01 to 3.13 Å), 1 Sc at 2.95 Å and 2 Ca at 3.05 Å", "Zn5": "8 Zn at 2.55 to 2.66 Å, 2 Sc at 3.27 Å and 2 Ca at 3.39 Å [icosahedron]"}, "lowest_mixture_of_other_formulas": [{"formula": "CaZn5", "space_group": "P6/mmm", "share_of_atoms": 0.371, "formation_energy_eV_per_atom": -0.263, "structure_is_from": "the Materials Project"}, {"formula": "ScZn3", "space_group": "Pnma", "share_of_atoms": 0.333, "formation_energy_eV_per_atom": -0.359, "structure_is_by_analogy": true}, {"formula": "Ca4Zn51", "space_group": "R-3", "share_of_atoms": 0.296, "formation_energy_eV_per_atom": -0.196, "structure_is_from": "the Materials Project"}], "energy_above_that_mixture_meV_per_atom": 14}, "structure": {"cell": {"a": 4.141, "b": 5.222, "c": 9.041}, "sites": [["Ca", "1a", 0, 0, 0], ["Sc", "1g", 0, 0.5, 0.5], ["Zn", "1d", 0.5, 0, 0.5], ["Zn", "1f", 0.5, 0.5, 0], ["Zn", "2q", 0, 0, 0.3393], ["Zn", "2r", 0, 0.5, 0.1733], ["Zn", "4v", 0.5, 0.2549, 0.2579]], "relaxed_in": "r²SCAN", "before_relaxation": {"source": "a calculated one from the Alexandria database", "space_group": "Pmmm", "cell": {"a": 4.241, "b": 5.27, "c": 9.115}, "sites": [["Ca", "1a", 0, 0, 0], ["Sc", "1g", 0, 0.5, 0.5], ["Zn", "1d", 0.5, 0, 0.5], ["Zn", "1f", 0.5, 0.5, 0], ["Zn", "2q", 0, 0, 0.3402], ["Zn", "2r", 0, 0.5, 0.1736], ["Zn", "4v", 0.5, 0.2548, 0.2588]]}}, "notes_on_the_results": {"notes": ["No lower state came from starting with parallel or opposed spins."]}, "run_times": {"relaxation_and_ground_state": ["The learned potential PET-MAD, first guess at the structure, which DFT may not use (12 atoms): 16 s on 4 vCPUs (AMD EPYC).", "r²SCAN single point, 10 runs (12 atoms): from 13 s (180 k-points, light settings) to 31 s (448 k-points) on 4 vCPUs (AMD EPYC), summing to 3.0 min.", "r²SCAN single point, 5 runs (24 atoms, spin-polarised, light settings): from 14 s (90 k-points) to 16 s (84 k-points) on 16 vCPUs (AMD EPYC), summing to 73 s.", "r²SCAN relaxation, 2 runs (12 atoms): 12 s (180 k-points, 5 steps) and 17 s (448 k-points, 4 steps) on 16 vCPUs (AMD EPYC).", "r²SCAN single point with band energies (12 atoms, 252 k-points, bands at 210 k-points): 14 s on 16 vCPUs (AMD EPYC).", "Together these used 44 vCPU-minutes."]}}